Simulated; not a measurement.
{"formula": "RbClO4", "space_group": "F-43m", "property": "orbital make-up of the electronic states", "method": {"name": "r²SCAN, with Löwdin's projections of the states", "program": "our DFT code", "known_error": "In our tests on 61 crystals, our DFT code and VASP agreed within 0.05 eV on a centre and 1 point on a share nine times in ten, but another choice of orbitals often changes a share by 10 to 60% of itself, and typically moves a centre by 0.1 eV, or by 0.3 for an early metal's d and 0.7 for a metal's p."}, "notes": ["Our DFT code projects the states on free atoms' orbitals, made orthogonal by Löwdin's method, and our own script averages over energy, so counts and shares are approximate.", "A shell's centre is the mean energy of the middle 80% of its filled states, over all its element's atoms, and its marks are the means around their 10% and 90% points. Its count includes its share of the bonds, so a formally empty shell has one too.", "What a shell has below the lowest energy that is counted, as in the 2s bands of N, O and F, is left out, so its count can be short.", "Energies are from the valence-band top, and states are counted down to −12 eV, or −17 for Rb 4p. A shell may have gaps between its marks, so its centre is a mean and needn't be a level. Weight in a distant band can pull a mark far out, and the centre too.", "The shares of the highest filled and the lowest empty state are means over any states that are degenerate with them. Those within 0.3 eV can differ, since a flatter band nearby can outweigh that state.", "These states are calculated without spin–orbit coupling, which would split Rb 4p.", "The remaining notes are on the crystal's structure and ground state.", "A real form can lie above another if it is made at high pressure or temperature. DFT can also misrank two forms, as r²SCAN puts rutile above anatase, and hcp Co above bcc.", "The gap in r²SCAN is typically 20 to 30% too narrow, by our tests."], "caution": "Some of these results are doubtful; see the notes after them.", "structure": {"cell": {"a": 7.614}, "sites": [["Rb", "4a", 0, 0, 0], ["Cl", "4b", 0.5, 0.5, 0.5], ["O", "16e", 0.39, 0.39, 0.39]], "relaxed_in": "r²SCAN", "starting_structure": "a calculated one from the Materials Project"}, "values": {"filled_shells": {"Rb 4p": {"electrons_per_atom": 6.0, "centre_eV": -8.18, "lower_mark_eV": -8.2, "upper_mark_eV": -8.0}, "Cl 3p": {"electrons_per_atom": 1.4, "centre_eV": -6.98, "lower_mark_eV": -7.3, "upper_mark_eV": -6.0}, "O 2p": {"electrons_per_atom": 4.7, "centre_eV": -2.56, "lower_mark_eV": -7.2, "upper_mark_eV": -0.2}}, "shares_within_0.3_eV_of_the_valence_band_top_percent": {"O 2p": 99, "the rest": 1}, "shares_within_0.3_eV_of_the_conduction_band_bottom_percent": {"O 2p": 4, "the rest": 96}, "shares_of_the_highest_filled_state_percent": {"O 2p": 100}, "shares_of_the_lowest_empty_state_percent": {"O 2p": 3, "the rest": 97}}, "ground_state": {"method": "r²SCAN", "program": "our DFT code", "energy_above_hull_meV_per_atom": 53, "magnetic_order": "none"}, "notes_on_the_results": {"notes": ["The highest energy at which Rb 4p holds most of the states is −8.00 eV, and the next band begins 0.60 eV above that.", "The rest of the states lies in shells that aren't named, such as most elements' outer s, or in no orbital, as between the atoms. At the conduction-band bottom it is so large that the named shells are a poor description. Most metals' empty p shells aren't projected on, so their neighbours' counts and shares take in part of that weight.", "The remaining notes are on the crystal's structure and ground state.", "Another structure of this formula, a measured one (COD 5910290) in space group Pnma, lies 35 meV per atom below the crystal."]}, "run_times": {"this_property": ["Our DFT code, r²SCAN single point with density of states (6 atoms, 6×6×6 k-mesh, 13×13×13 k-mesh for the density of states): 10 s on 4 vCPUs (AMD EPYC)."]}}